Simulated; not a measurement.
{"formula": "Nb2N", "space_group": "Pnnm", "property": "plasma frequency and Fermi velocity", "method": {"name": "r²SCAN", "program": "The DFT code and BoltzTraP2 26.3.1", "known_error": "In our tests on 28 metals, its plasma frequencies missed the measured ones by 13% in the median and were mostly too high, most of all in the magnets Fe and FeSn, at 1.7 and 2.6 times the measured."}, "notes": ["BoltzTraP2 interpolated the bands from 415 irreducible k-points. The sums over the Fermi surface are at 300 K, without spin–orbit coupling. The plasma frequency is Drude's, unscreened. All electrons are taken to have one mean free path λ, which isn't calculated. Correlations that make electrons heavier are left out."], "structure": {"cell": {"a": 4.916, "b": 5.42, "c": 3.031}, "sites": [["Nb", "4g", 0.2413, 0.3382, 0], ["N", "2a", 0, 0, 0]], "relaxed_in": "r²SCAN", "starting_structure": "a calculated one from the Open Quantum Materials Database"}, "values": {"plasma_frequency_eV": 5.21, "rms_fermi_velocity_1e5_m_per_s": 5.54, "resistivity_times_mean_free_path_1e-16_ohm_m2": 10.6, "lowest_plasma_frequency_eV": 4.71, "highest_plasma_frequency_eV": 5.92, "resistivity_times_mean_free_path_along_best_axis_1e-16_ohm_m2": 8.89, "resistivity_times_mean_free_path_along_worst_axis_1e-16_ohm_m2": 12.0}, "ground_state": {"method": "r²SCAN", "program": "dft", "energy_above_hull_meV_per_atom": 37, "magnetic_order": "none"}, "notes_on_the_results": {"notes": ["The plasma frequency is 5.92 eV along a, 4.92 along b and 4.71 along c, with a root mean square of 5.21. On their own k-mesh, these sums have 0.46 states per eV and atom at the Fermi level.", "The resistivity times λ is 8.89 × 10⁻¹⁶ Ω m² along a, 11.4 along b and 12.0 along c, with a harmonic mean of 10.6.", "The remaining notes are on the crystal's structure and ground state.", "The crystal lies 37 meV per atom above another structure of this formula, one from the Materials Project in space group P-31m."]}, "run_times": {"this_property": ["r²SCAN single point with band energies, 2 runs (6 atoms, 540 k-points): 12 s (bands at 164 k-points) and 13 s (bands at 320 k-points) on 4 vCPUs (AMD EPYC).", "r²SCAN single point with band energies (6 atoms, 540 k-points, bands at 415 k-points): 8 s on 16 vCPUs (AMD EPYC).", "BoltzTraP2, band interpolation and Boltzmann transport, 2 runs (6 atoms, 6 bands): 7 s (415 irreducible k-points) and 8 s (164 irreducible k-points) on 4 vCPUs (AMD EPYC).", "Together these used 4.8 vCPU-minutes."]}}